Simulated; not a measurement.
{"series": "A film of a wurtzite-type crystal (0001), 8 cation planes thick, at the polar bulk's lattice, between Au(111) electrodes", "what_changes": "the film", "about": "These values are gathered from the members' own records, and the series may have further members that aren't given here. A pair of members is compared in the methods that have both. The methods disagree on it if two put it in opposite orders, each by more than any stated margin, and it's otherwise too close to tell if one is within that margin. Signs are counted likewise. A percentage is null where the mean size is within the margin. Agreement between methods doesn't show that they're right.", "quantities": [{"quantity": "the electron barrier with the polarisation pointing away from the electrode, where HSE06 was also run in the whole stack, in eV", "methods_and_checks": ["Each is a shorted, periodic stack at 0 K, relaxed in r²SCAN+rVV10 in VASP from one domain, with interfaces that the learned potential PET-MAD proposed. The other methods are single points on that structure. The electrodes are strained onto the film, by amounts and in cells that can differ between members. An alloy is one ordered arrangement. A stack with an electrode of pure Fe, Co or Ni has collinear spin, and any other has no spin, even if it's magnetic. A barrier is the distance from the Fermi level to the film's band edge, extrapolated to its outermost cations along the straight line of the electrostatic potential at its middle's atoms, whose slope is the field. In a polar (001) fluorite that line is fitted with a tail from each face, which falls to 31% a plane, so its field is the one that the middle would have without the faces' distortions. The values with HSE06's edges are r²SCAN+rVV10's, moved by HSE06's shift of the edge in the film's bulk, so for one bulk their changes are r²SCAN+rVV10's own. These ideal interfaces miss our marks against measured ones, which are rough, oxidised and full of defects. Our 52 barriers with HSE06's edges are a mean of 0.6 eV (28%) off, counting three that we couldn't calculate as wholly wrong, and their changes between electrodes 0.47 eV (94%), with 71% of signs right. In GaN the Fermi level always came out too near the valence band, by up to 1.2 eV. In our own tests, HSE06 in the whole stack differed from its edges alone by a mean of 0.15 eV, and by up to 0.7 (25%). An electrode twice as thick moved two stacks' barriers by up to 0.07 eV (3%), and Quantum ESPRESSO matched VASP's PBEsol barriers to a mean of 0.01 eV (under 1%). Faces of nearly the same energy can have very different barriers, and the search can miss a lower one. Between HfO₂, Hf₀.₅Zr₀.₅O₂ and ZrO₂ on one electrode, beyond the usual shift between those films, 30% of the barriers differed by over 0.25 eV (14% of their mean), and the worst by 2.5 eV, which can reverse the change on switching. So such a difference may come from the face that was found, and not from the film or electrode."], "members": [{"member": "AlN", "note": "Its cell has 8 Å², with an electrode strained by up to 7%. It has doubts on the k-mesh.", "HSE06's edges on r²SCAN+rVV10's line-up": 4.19, "HSE06 in the whole stack": 4.61}, {"member": "Al₀.₆₇Sc₀.₃₃N", "note": "Its cell has 28 Å², with an electrode strained by up to 3%. It has doubts on a distorted electrode.", "HSE06's edges on r²SCAN+rVV10's line-up": 2.48, "HSE06 in the whole stack": 2.74}, {"member": "ZnO", "note": "Its cell has 27 Å², with an electrode strained by up to 4%. It has doubts on a distorted electrode, the k-mesh and carriers that may spill into the film in r²SCAN+rVV10.", "HSE06's edges on r²SCAN+rVV10's line-up": 1.0, "HSE06 in the whole stack": 1.35}], "agreement": {"margin": 0.05, "HSE06 in the whole stack against HSE06's edges on r²SCAN+rVV10's line-up": {"on_each_member's_sign": {"agree": 3, "disagree": 0}, "on_each_pair's_order": {"agree": 3, "disagree": 0}, "mean_difference": 0.343, "mean_absolute_difference_as_percent_of_the_mean_size": 13.4, "mean_absolute_difference_in_changes_between_members_as_percent_of_their_mean_size": 5.0}}}, {"quantity": "the electron barrier with the polarisation pointing towards the electrode, where HSE06 was also run in the whole stack, in eV", "methods_and_checks": ["Each is a shorted, periodic stack at 0 K, relaxed in r²SCAN+rVV10 in VASP from one domain, with interfaces that the learned potential PET-MAD proposed. The other methods are single points on that structure. The electrodes are strained onto the film, by amounts and in cells that can differ between members. An alloy is one ordered arrangement. A stack with an electrode of pure Fe, Co or Ni has collinear spin, and any other has no spin, even if it's magnetic. A barrier is the distance from the Fermi level to the film's band edge, extrapolated to its outermost cations along the straight line of the electrostatic potential at its middle's atoms, whose slope is the field. In a polar (001) fluorite that line is fitted with a tail from each face, which falls to 31% a plane, so its field is the one that the middle would have without the faces' distortions. The values with HSE06's edges are r²SCAN+rVV10's, moved by HSE06's shift of the edge in the film's bulk, so for one bulk their changes are r²SCAN+rVV10's own. These ideal interfaces miss our marks against measured ones, which are rough, oxidised and full of defects. Our 52 barriers with HSE06's edges are a mean of 0.6 eV (28%) off, counting three that we couldn't calculate as wholly wrong, and their changes between electrodes 0.47 eV (94%), with 71% of signs right. In GaN the Fermi level always came out too near the valence band, by up to 1.2 eV. In our own tests, HSE06 in the whole stack differed from its edges alone by a mean of 0.15 eV, and by up to 0.7 (25%). An electrode twice as thick moved two stacks' barriers by up to 0.07 eV (3%), and Quantum ESPRESSO matched VASP's PBEsol barriers to a mean of 0.01 eV (under 1%). Faces of nearly the same energy can have very different barriers, and the search can miss a lower one. Between HfO₂, Hf₀.₅Zr₀.₅O₂ and ZrO₂ on one electrode, beyond the usual shift between those films, 30% of the barriers differed by over 0.25 eV (14% of their mean), and the worst by 2.5 eV, which can reverse the change on switching. So such a difference may come from the face that was found, and not from the film or electrode."], "members": [{"member": "AlN", "note": "Its cell has 8 Å², with an electrode strained by up to 7%. It has doubts on the k-mesh.", "HSE06's edges on r²SCAN+rVV10's line-up": 3.09, "HSE06 in the whole stack": 3.18}, {"member": "Al₀.₆₇Sc₀.₃₃N", "note": "Its cell has 28 Å², with an electrode strained by up to 3%. It has doubts on a distorted electrode.", "HSE06's edges on r²SCAN+rVV10's line-up": 1.76, "HSE06 in the whole stack": 1.94}, {"member": "ZnO", "note": "Its cell has 27 Å², with an electrode strained by up to 4%. It has doubts on a distorted electrode, the k-mesh and carriers that may spill into the film in r²SCAN+rVV10.", "HSE06's edges on r²SCAN+rVV10's line-up": 0.42, "HSE06 in the whole stack": 0.64}], "agreement": {"margin": 0.05, "HSE06 in the whole stack against HSE06's edges on r²SCAN+rVV10's line-up": {"on_each_member's_sign": {"agree": 3, "disagree": 0}, "on_each_pair's_order": {"agree": 3, "disagree": 0}, "mean_difference": 0.163, "mean_absolute_difference_as_percent_of_the_mean_size": 9.3, "mean_absolute_difference_in_changes_between_members_as_percent_of_their_mean_size": 4.9}}}, {"quantity": "the electron barrier at the top electrode, with the polarisation pointing towards it, with HSE06's band edges, in eV", "methods_and_checks": ["Each is a shorted, periodic stack at 0 K, relaxed in r²SCAN+rVV10 in VASP from one domain, with interfaces that the learned potential PET-MAD proposed. The other methods are single points on that structure. The electrodes are strained onto the film, by amounts and in cells that can differ between members. An alloy is one ordered arrangement. A stack with an electrode of pure Fe, Co or Ni has collinear spin, and any other has no spin, even if it's magnetic. A barrier is the distance from the Fermi level to the film's band edge, extrapolated to its outermost cations along the straight line of the electrostatic potential at its middle's atoms, whose slope is the field. In a polar (001) fluorite that line is fitted with a tail from each face, which falls to 31% a plane, so its field is the one that the middle would have without the faces' distortions. The values with HSE06's edges are r²SCAN+rVV10's, moved by HSE06's shift of the edge in the film's bulk, so for one bulk their changes are r²SCAN+rVV10's own. These ideal interfaces miss our marks against measured ones, which are rough, oxidised and full of defects. Our 52 barriers with HSE06's edges are a mean of 0.6 eV (28%) off, counting three that we couldn't calculate as wholly wrong, and their changes between electrodes 0.47 eV (94%), with 71% of signs right. In GaN the Fermi level always came out too near the valence band, by up to 1.2 eV. In our own tests, HSE06 in the whole stack differed from its edges alone by a mean of 0.15 eV, and by up to 0.7 (25%). An electrode twice as thick moved two stacks' barriers by up to 0.07 eV (3%), and Quantum ESPRESSO matched VASP's PBEsol barriers to a mean of 0.01 eV (under 1%). Faces of nearly the same energy can have very different barriers, and the search can miss a lower one. Between HfO₂, Hf₀.₅Zr₀.₅O₂ and ZrO₂ on one electrode, beyond the usual shift between those films, 30% of the barriers differed by over 0.25 eV (14% of their mean), and the worst by 2.5 eV, which can reverse the change on switching. So such a difference may come from the face that was found, and not from the film or electrode."], "members": [{"member": "AlN", "note": "Its cell has 8 Å², with an electrode strained by up to 7%. It has doubts on the k-mesh.", "HSE06's edges on r²SCAN+rVV10's line-up": 3.09}, {"member": "Al₀.₆₇Sc₀.₃₃N", "note": "Its cell has 28 Å², with an electrode strained by up to 3%. It has doubts on a distorted electrode.", "HSE06's edges on r²SCAN+rVV10's line-up": 1.76}, {"member": "GaN", "note": "Its cell has 61 Å², with an electrode strained by up to 4%.", "HSE06's edges on r²SCAN+rVV10's line-up": 1.33}, {"member": "Ga₀.₆₇Sc₀.₃₃N", "note": "Its cell has 28 Å², with an electrode strained by up to 2%. It has doubts on the k-mesh.", "HSE06's edges on r²SCAN+rVV10's line-up": 2.12}, {"member": "ZnO", "note": "Its cell has 27 Å², with an electrode strained by up to 4%. It has doubts on a distorted electrode, the k-mesh and carriers that may spill into the film in r²SCAN+rVV10.", "HSE06's edges on r²SCAN+rVV10's line-up": 0.42}, {"member": "Zn₀.₆₇Mg₀.₃₃O", "note": "Its cell has 27 Å², with an electrode strained by up to 4%. It has doubts on a distorted electrode and a band edge that may pin a lower method.", "HSE06's edges on r²SCAN+rVV10's line-up": 0.92}]}, {"quantity": "the electron barrier at the top electrode, with the polarisation pointing towards it, in eV", "methods_and_checks": ["Each is a shorted, periodic stack at 0 K, relaxed in r²SCAN+rVV10 in VASP from one domain, with interfaces that the learned potential PET-MAD proposed. The other methods are single points on that structure. The electrodes are strained onto the film, by amounts and in cells that can differ between members. An alloy is one ordered arrangement. A stack with an electrode of pure Fe, Co or Ni has collinear spin, and any other has no spin, even if it's magnetic. A barrier is the distance from the Fermi level to the film's band edge, extrapolated to its outermost cations along the straight line of the electrostatic potential at its middle's atoms, whose slope is the field. In a polar (001) fluorite that line is fitted with a tail from each face, which falls to 31% a plane, so its field is the one that the middle would have without the faces' distortions. These ideal interfaces miss our marks against measured ones, which are rough, oxidised and full of defects. Our 52 barriers with HSE06's edges are a mean of 0.6 eV (28%) off, counting three that we couldn't calculate as wholly wrong, and their changes between electrodes 0.47 eV (94%), with 71% of signs right. In GaN the Fermi level always came out too near the valence band, by up to 1.2 eV. In our own tests, HSE06 in the whole stack differed from its edges alone by a mean of 0.15 eV, and by up to 0.7 (25%). An electrode twice as thick moved two stacks' barriers by up to 0.07 eV (3%), and Quantum ESPRESSO matched VASP's PBEsol barriers to a mean of 0.01 eV (under 1%). Faces of nearly the same energy can have very different barriers, and the search can miss a lower one. Between HfO₂, Hf₀.₅Zr₀.₅O₂ and ZrO₂ on one electrode, beyond the usual shift between those films, 30% of the barriers differed by over 0.25 eV (14% of their mean), and the worst by 2.5 eV, which can reverse the change on switching. So such a difference may come from the face that was found, and not from the film or electrode."], "members": [{"member": "AlN", "note": "Its cell has 8 Å², with an electrode strained by up to 7%. It has doubts on the k-mesh.", "r²SCAN+rVV10": 2.99, "PBEsol": 2.49, "LDA": 2.59, "RPBE": 2.55, "TASK": 3.89}, {"member": "Al₀.₆₇Sc₀.₃₃N", "note": "Its cell has 28 Å², with an electrode strained by up to 3%. It has doubts on a distorted electrode.", "r²SCAN+rVV10": 1.42, "PBEsol": 1.16, "LDA": 1.11, "RPBE": 1.24, "TASK": 1.83}, {"member": "GaN", "note": "Its cell has 61 Å², with an electrode strained by up to 4%.", "r²SCAN+rVV10": 0.96, "PBEsol": 0.74, "LDA": 0.79, "RPBE": 0.78}, {"member": "Ga₀.₆₇Sc₀.₃₃N", "note": "Its cell has 28 Å², with an electrode strained by up to 2%. It has doubts on the k-mesh.", "r²SCAN+rVV10": 1.79, "PBEsol": 1.53, "LDA": 1.57, "RPBE": 1.61}, {"member": "ZnO", "note": "Its cell has 27 Å², with an electrode strained by up to 4%. It has doubts on a distorted electrode, the k-mesh and carriers that may spill into the film in r²SCAN+rVV10.", "r²SCAN+rVV10": -0.03, "PBEsol": -0.26, "LDA": -0.25, "RPBE": -0.13}, {"member": "Zn₀.₆₇Mg₀.₃₃O", "note": "Its cell has 27 Å², with an electrode strained by up to 4%. It has doubts on a distorted electrode and a band edge that may pin a lower method.", "r²SCAN+rVV10": 0.53, "PBEsol": 0.26, "LDA": 0.26, "RPBE": 0.41}], "agreement": {"margin": 0.05, "all methods": {"on_each_member's_sign": {"agree": 5, "disagree": 0, "too_close_to_tell": 1}, "on_each_pair's_order": {"agree": 15, "disagree": 0}}, "PBEsol against r²SCAN+rVV10": {"on_each_member's_sign": {"agree": 5, "disagree": 0, "too_close_to_tell": 1}, "on_each_pair's_order": {"agree": 15, "disagree": 0}, "mean_difference": -0.29, "mean_absolute_difference_as_percent_of_the_mean_size": 22.5, "mean_absolute_difference_in_changes_between_members_as_percent_of_their_mean_size": 7.9}, "LDA against r²SCAN+rVV10": {"on_each_member's_sign": {"agree": 5, "disagree": 0, "too_close_to_tell": 1}, "on_each_pair's_order": {"agree": 15, "disagree": 0}, "mean_difference": -0.265, "mean_absolute_difference_as_percent_of_the_mean_size": 20.6, "mean_absolute_difference_in_changes_between_members_as_percent_of_their_mean_size": 7.6}, "RPBE against r²SCAN+rVV10": {"on_each_member's_sign": {"agree": 5, "disagree": 0, "too_close_to_tell": 1}, "on_each_pair's_order": {"agree": 15, "disagree": 0}, "mean_difference": -0.2, "mean_absolute_difference_as_percent_of_the_mean_size": 15.5, "mean_absolute_difference_in_changes_between_members_as_percent_of_their_mean_size": 9.7}, "TASK against r²SCAN+rVV10": {"on_each_member's_sign": {"agree": 2, "disagree": 0}, "on_each_pair's_order": {"agree": 1, "disagree": 0}, "mean_difference": 0.655, "mean_absolute_difference_as_percent_of_the_mean_size": 29.7, "mean_absolute_difference_in_changes_between_members_as_percent_of_their_mean_size": 31.2}}}, {"quantity": "the electron barrier at the top electrode, with the polarisation pointing away from it, with HSE06's band edges, in eV", "methods_and_checks": ["Each is a shorted, periodic stack at 0 K, relaxed in r²SCAN+rVV10 in VASP from one domain, with interfaces that the learned potential PET-MAD proposed. The other methods are single points on that structure. The electrodes are strained onto the film, by amounts and in cells that can differ between members. An alloy is one ordered arrangement. A stack with an electrode of pure Fe, Co or Ni has collinear spin, and any other has no spin, even if it's magnetic. A barrier is the distance from the Fermi level to the film's band edge, extrapolated to its outermost cations along the straight line of the electrostatic potential at its middle's atoms, whose slope is the field. In a polar (001) fluorite that line is fitted with a tail from each face, which falls to 31% a plane, so its field is the one that the middle would have without the faces' distortions. The values with HSE06's edges are r²SCAN+rVV10's, moved by HSE06's shift of the edge in the film's bulk, so for one bulk their changes are r²SCAN+rVV10's own. These ideal interfaces miss our marks against measured ones, which are rough, oxidised and full of defects. Our 52 barriers with HSE06's edges are a mean of 0.6 eV (28%) off, counting three that we couldn't calculate as wholly wrong, and their changes between electrodes 0.47 eV (94%), with 71% of signs right. In GaN the Fermi level always came out too near the valence band, by up to 1.2 eV. In our own tests, HSE06 in the whole stack differed from its edges alone by a mean of 0.15 eV, and by up to 0.7 (25%). An electrode twice as thick moved two stacks' barriers by up to 0.07 eV (3%), and Quantum ESPRESSO matched VASP's PBEsol barriers to a mean of 0.01 eV (under 1%). Faces of nearly the same energy can have very different barriers, and the search can miss a lower one. Between HfO₂, Hf₀.₅Zr₀.₅O₂ and ZrO₂ on one electrode, beyond the usual shift between those films, 30% of the barriers differed by over 0.25 eV (14% of their mean), and the worst by 2.5 eV, which can reverse the change on switching. So such a difference may come from the face that was found, and not from the film or electrode."], "members": [{"member": "AlN", "note": "Its cell has 8 Å², with an electrode strained by up to 7%. It has doubts on the k-mesh.", "HSE06's edges on r²SCAN+rVV10's line-up": 4.19}, {"member": "Al₀.₆₇Sc₀.₃₃N", "note": "Its cell has 28 Å², with an electrode strained by up to 3%. It has doubts on a distorted electrode.", "HSE06's edges on r²SCAN+rVV10's line-up": 2.48}, {"member": "GaN", "note": "Its cell has 61 Å², with an electrode strained by up to 4%.", "HSE06's edges on r²SCAN+rVV10's line-up": 2.14}, {"member": "Ga₀.₆₇Sc₀.₃₃N", "note": "Its cell has 28 Å², with an electrode strained by up to 2%. It has doubts on the k-mesh.", "HSE06's edges on r²SCAN+rVV10's line-up": 2.67}, {"member": "ZnO", "note": "Its cell has 27 Å², with an electrode strained by up to 4%. It has doubts on a distorted electrode, the k-mesh and carriers that may spill into the film in r²SCAN+rVV10.", "HSE06's edges on r²SCAN+rVV10's line-up": 1.0}, {"member": "Zn₀.₆₇Mg₀.₃₃O", "note": "Its cell has 27 Å², with an electrode strained by up to 4%. It has doubts on a distorted electrode and a band edge that may pin a lower method.", "HSE06's edges on r²SCAN+rVV10's line-up": 1.56}]}, {"quantity": "the electron barrier at the top electrode, with the polarisation pointing away from it, in eV", "methods_and_checks": ["Each is a shorted, periodic stack at 0 K, relaxed in r²SCAN+rVV10 in VASP from one domain, with interfaces that the learned potential PET-MAD proposed. The other methods are single points on that structure. The electrodes are strained onto the film, by amounts and in cells that can differ between members. An alloy is one ordered arrangement. A stack with an electrode of pure Fe, Co or Ni has collinear spin, and any other has no spin, even if it's magnetic. A barrier is the distance from the Fermi level to the film's band edge, extrapolated to its outermost cations along the straight line of the electrostatic potential at its middle's atoms, whose slope is the field. In a polar (001) fluorite that line is fitted with a tail from each face, which falls to 31% a plane, so its field is the one that the middle would have without the faces' distortions. These ideal interfaces miss our marks against measured ones, which are rough, oxidised and full of defects. Our 52 barriers with HSE06's edges are a mean of 0.6 eV (28%) off, counting three that we couldn't calculate as wholly wrong, and their changes between electrodes 0.47 eV (94%), with 71% of signs right. In GaN the Fermi level always came out too near the valence band, by up to 1.2 eV. In our own tests, HSE06 in the whole stack differed from its edges alone by a mean of 0.15 eV, and by up to 0.7 (25%). An electrode twice as thick moved two stacks' barriers by up to 0.07 eV (3%), and Quantum ESPRESSO matched VASP's PBEsol barriers to a mean of 0.01 eV (under 1%). Faces of nearly the same energy can have very different barriers, and the search can miss a lower one. Between HfO₂, Hf₀.₅Zr₀.₅O₂ and ZrO₂ on one electrode, beyond the usual shift between those films, 30% of the barriers differed by over 0.25 eV (14% of their mean), and the worst by 2.5 eV, which can reverse the change on switching. So such a difference may come from the face that was found, and not from the film or electrode."], "members": [{"member": "AlN", "note": "Its cell has 8 Å², with an electrode strained by up to 7%. It has doubts on the k-mesh.", "r²SCAN+rVV10": 4.1, "PBEsol": 3.54, "LDA": 3.65, "RPBE": 3.61, "TASK": 5.05}, {"member": "Al₀.₆₇Sc₀.₃₃N", "note": "Its cell has 28 Å², with an electrode strained by up to 3%. It has doubts on a distorted electrode.", "r²SCAN+rVV10": 2.14, "PBEsol": 1.78, "LDA": 1.75, "RPBE": 1.9, "TASK": 2.68}, {"member": "GaN", "note": "Its cell has 61 Å², with an electrode strained by up to 4%.", "r²SCAN+rVV10": 1.77, "PBEsol": 1.46, "LDA": 1.52, "RPBE": 1.54}, {"member": "Ga₀.₆₇Sc₀.₃₃N", "note": "Its cell has 28 Å², with an electrode strained by up to 2%. It has doubts on the k-mesh.", "r²SCAN+rVV10": 2.34, "PBEsol": 2.02, "LDA": 2.07, "RPBE": 2.13}, {"member": "ZnO", "note": "Its cell has 27 Å², with an electrode strained by up to 4%. It has doubts on a distorted electrode, the k-mesh and carriers that may spill into the film in r²SCAN+rVV10.", "r²SCAN+rVV10": 0.56, "PBEsol": 0.18, "LDA": 0.21, "RPBE": 0.36}, {"member": "Zn₀.₆₇Mg₀.₃₃O", "note": "Its cell has 27 Å², with an electrode strained by up to 4%. It has doubts on a distorted electrode and a band edge that may pin a lower method.", "r²SCAN+rVV10": 1.16, "PBEsol": 0.75, "LDA": 0.77, "RPBE": 0.94}], "agreement": {"margin": 0.05, "all methods": {"on_each_member's_sign": {"agree": 6, "disagree": 0}, "on_each_pair's_order": {"agree": 15, "disagree": 0}}, "PBEsol against r²SCAN+rVV10": {"on_each_member's_sign": {"agree": 6, "disagree": 0}, "on_each_pair's_order": {"agree": 15, "disagree": 0}, "mean_difference": -0.39, "mean_absolute_difference_as_percent_of_the_mean_size": 19.4, "mean_absolute_difference_in_changes_between_members_as_percent_of_their_mean_size": 7.1}, "LDA against r²SCAN+rVV10": {"on_each_member's_sign": {"agree": 6, "disagree": 0}, "on_each_pair's_order": {"agree": 15, "disagree": 0}, "mean_difference": -0.35, "mean_absolute_difference_as_percent_of_the_mean_size": 17.4, "mean_absolute_difference_in_changes_between_members_as_percent_of_their_mean_size": 6.5}, "RPBE against r²SCAN+rVV10": {"on_each_member's_sign": {"agree": 6, "disagree": 0}, "on_each_pair's_order": {"agree": 15, "disagree": 0}, "mean_difference": -0.265, "mean_absolute_difference_as_percent_of_the_mean_size": 13.2, "mean_absolute_difference_in_changes_between_members_as_percent_of_their_mean_size": 7.2}, "TASK against r²SCAN+rVV10": {"on_each_member's_sign": {"agree": 2, "disagree": 0}, "on_each_pair's_order": {"agree": 1, "disagree": 0}, "mean_difference": 0.745, "mean_absolute_difference_as_percent_of_the_mean_size": 23.9, "mean_absolute_difference_in_changes_between_members_as_percent_of_their_mean_size": 20.9}}}, {"quantity": "the upward polarisation in the film's middle, as a share of the bulk's at the same strain, after relaxing from the upward state", "methods_and_checks": ["Each is a shorted, periodic stack at 0 K, relaxed in r²SCAN+rVV10 in VASP from one domain, with interfaces that the learned potential PET-MAD proposed. The other methods are single points on that structure. The electrodes are strained onto the film, by amounts and in cells that can differ between members. An alloy is one ordered arrangement. A stack with an electrode of pure Fe, Co or Ni has collinear spin, and any other has no spin, even if it's magnetic. The barriers' changes on switching also miss our mark. Eight are a mean of 0.7 eV (130%) from measured ones, which is worse than guessing no change. SrRuO₃'s screening length on BaTiO₃ is 2.1 and 3.4 times two measured ones. An electrode twice as thick moved two stacks' changes by 0.05 eV (14 and 10%). Faces of nearly the same energy can have very different barriers, and the search can miss a lower one. Between HfO₂, Hf₀.₅Zr₀.₅O₂ and ZrO₂ on one electrode, beyond the usual shift between those films, 30% of the barriers differed by over 0.25 eV (14% of their mean), and the worst by 2.5 eV, which can reverse the change on switching. So such a difference may come from the face that was found, and not from the film or electrode."], "members": [{"member": "AlN", "note": "Its cell has 8 Å², with an electrode strained by up to 7%. It has doubts on the k-mesh.", "r²SCAN+rVV10": 0.98}, {"member": "Al₀.₆₇Sc₀.₃₃N", "note": "Its cell has 28 Å², with an electrode strained by up to 3%. It has doubts on a distorted electrode.", "r²SCAN+rVV10": 0.95}, {"member": "GaN", "note": "Its cell has 61 Å², with an electrode strained by up to 4%.", "r²SCAN+rVV10": 0.98}, {"member": "Ga₀.₆₇Sc₀.₃₃N", "note": "Its cell has 28 Å², with an electrode strained by up to 2%. It has doubts on the k-mesh.", "r²SCAN+rVV10": 0.97}, {"member": "ZnO", "note": "Its cell has 27 Å², with an electrode strained by up to 4%. It has doubts on a distorted electrode, the k-mesh and carriers that may spill into the film in r²SCAN+rVV10.", "r²SCAN+rVV10": 0.98}, {"member": "Zn₀.₆₇Mg₀.₃₃O", "note": "Its cell has 27 Å², with an electrode strained by up to 4%. It has doubts on a distorted electrode and a band edge that may pin a lower method.", "r²SCAN+rVV10": 0.97}]}, {"quantity": "the top electrode's electron barrier with the polarisation pointing away from it, less that with it pointing towards it, in eV", "methods_and_checks": ["Each is a shorted, periodic stack at 0 K, relaxed in r²SCAN+rVV10 in VASP from one domain, with interfaces that the learned potential PET-MAD proposed. The other methods are single points on that structure. The electrodes are strained onto the film, by amounts and in cells that can differ between members. An alloy is one ordered arrangement. A stack with an electrode of pure Fe, Co or Ni has collinear spin, and any other has no spin, even if it's magnetic. A barrier is the distance from the Fermi level to the film's band edge, extrapolated to its outermost cations along the straight line of the electrostatic potential at its middle's atoms, whose slope is the field. In a polar (001) fluorite that line is fitted with a tail from each face, which falls to 31% a plane, so its field is the one that the middle would have without the faces' distortions. A cubic electrode on a perovskite starts from one registry in both polarities, and otherwise each polarity has its own lowest interfaces. A change in their bonding can outweigh the imperfect screening, and reverse the sign. The barriers' changes on switching also miss our mark. Eight are a mean of 0.7 eV (130%) from measured ones, which is worse than guessing no change. SrRuO₃'s screening length on BaTiO₃ is 2.1 and 3.4 times two measured ones. An electrode twice as thick moved two stacks' changes by 0.05 eV (14 and 10%). Faces of nearly the same energy can have very different barriers, and the search can miss a lower one. Between HfO₂, Hf₀.₅Zr₀.₅O₂ and ZrO₂ on one electrode, beyond the usual shift between those films, 30% of the barriers differed by over 0.25 eV (14% of their mean), and the worst by 2.5 eV, which can reverse the change on switching. So such a difference may come from the face that was found, and not from the film or electrode."], "members": [{"member": "AlN", "note": "Its cell has 8 Å², with an electrode strained by up to 7%. It has doubts on the k-mesh.", "r²SCAN+rVV10": 1.1, "PBEsol": 1.05, "LDA": 1.06, "RPBE": 1.06, "TASK": 1.16}, {"member": "Al₀.₆₇Sc₀.₃₃N", "note": "Its cell has 28 Å², with an electrode strained by up to 3%. It has doubts on a distorted electrode.", "r²SCAN+rVV10": 0.72, "PBEsol": 0.62, "LDA": 0.64, "RPBE": 0.66, "TASK": 0.86}, {"member": "GaN", "note": "Its cell has 61 Å², with an electrode strained by up to 4%.", "r²SCAN+rVV10": 0.81, "PBEsol": 0.72, "LDA": 0.73, "RPBE": 0.75}, {"member": "Ga₀.₆₇Sc₀.₃₃N", "note": "Its cell has 28 Å², with an electrode strained by up to 2%. It has doubts on the k-mesh.", "r²SCAN+rVV10": 0.55, "PBEsol": 0.49, "LDA": 0.5, "RPBE": 0.52}, {"member": "ZnO", "note": "Its cell has 27 Å², with an electrode strained by up to 4%. It has doubts on a distorted electrode, the k-mesh and carriers that may spill into the film in r²SCAN+rVV10.", "r²SCAN+rVV10": 0.59, "PBEsol": 0.45, "LDA": 0.46, "RPBE": 0.49}, {"member": "Zn₀.₆₇Mg₀.₃₃O", "note": "Its cell has 27 Å², with an electrode strained by up to 4%. It has doubts on a distorted electrode and a band edge that may pin a lower method.", "r²SCAN+rVV10": 0.63, "PBEsol": 0.49, "LDA": 0.51, "RPBE": 0.54}], "agreement": {"margin": 0.05, "all methods": {"on_each_member's_sign": {"agree": 6, "disagree": 0}, "on_each_pair's_order": {"agree": 12, "disagree": 0, "too_close_to_tell": 3}}, "PBEsol against r²SCAN+rVV10": {"on_each_member's_sign": {"agree": 6, "disagree": 0}, "on_each_pair's_order": {"agree": 12, "disagree": 0, "too_close_to_tell": 3}, "mean_difference": -0.0967, "mean_absolute_difference_as_percent_of_the_mean_size": 13.2, "mean_absolute_difference_in_changes_between_members_as_percent_of_their_mean_size": 20.0}, "LDA against r²SCAN+rVV10": {"on_each_member's_sign": {"agree": 6, "disagree": 0}, "on_each_pair's_order": {"agree": 12, "disagree": 0, "too_close_to_tell": 3}, "mean_difference": -0.0833, "mean_absolute_difference_as_percent_of_the_mean_size": 11.4, "mean_absolute_difference_in_changes_between_members_as_percent_of_their_mean_size": 18.9}, "RPBE against r²SCAN+rVV10": {"on_each_member's_sign": {"agree": 6, "disagree": 0}, "on_each_pair's_order": {"agree": 12, "disagree": 0, "too_close_to_tell": 3}, "mean_difference": -0.0633, "mean_absolute_difference_as_percent_of_the_mean_size": 8.6, "mean_absolute_difference_in_changes_between_members_as_percent_of_their_mean_size": 14.3}, "TASK against r²SCAN+rVV10": {"on_each_member's_sign": {"agree": 2, "disagree": 0}, "on_each_pair's_order": {"agree": 1, "disagree": 0}, "mean_difference": 0.1, "mean_absolute_difference_as_percent_of_the_mean_size": 11.0, "mean_absolute_difference_in_changes_between_members_as_percent_of_their_mean_size": 21.1}}}, {"quantity": "the top electrode's effective screening length, in Å", "methods_and_checks": ["Each is a shorted, periodic stack at 0 K, relaxed in r²SCAN+rVV10 in VASP from one domain, with interfaces that the learned potential PET-MAD proposed. The other methods are single points on that structure. The electrodes are strained onto the film, by amounts and in cells that can differ between members. An alloy is one ordered arrangement. A stack with an electrode of pure Fe, Co or Ni has collinear spin, and any other has no spin, even if it's magnetic. A barrier is the distance from the Fermi level to the film's band edge, extrapolated to its outermost cations along the straight line of the electrostatic potential at its middle's atoms, whose slope is the field. In a polar (001) fluorite that line is fitted with a tail from each face, which falls to 31% a plane, so its field is the one that the middle would have without the faces' distortions. The effective screening length is ε₀ times the barrier's change on switching, over the displacement field's. A cubic electrode on a perovskite starts from one registry in both polarities, and otherwise each polarity has its own lowest interfaces. A change in their bonding can outweigh the imperfect screening, and reverse the sign. The barriers' changes on switching also miss our mark. Eight are a mean of 0.7 eV (130%) from measured ones, which is worse than guessing no change. SrRuO₃'s screening length on BaTiO₃ is 2.1 and 3.4 times two measured ones. An electrode twice as thick moved two stacks' changes by 0.05 eV (14 and 10%). Faces of nearly the same energy can have very different barriers, and the search can miss a lower one. Between HfO₂, Hf₀.₅Zr₀.₅O₂ and ZrO₂ on one electrode, beyond the usual shift between those films, 30% of the barriers differed by over 0.25 eV (14% of their mean), and the worst by 2.5 eV, which can reverse the change on switching. So such a difference may come from the face that was found, and not from the film or electrode."], "members": [{"member": "AlN", "note": "Its cell has 8 Å², with an electrode strained by up to 7%. It has doubts on the k-mesh.", "r²SCAN+rVV10": 0.038}, {"member": "Al₀.₆₇Sc₀.₃₃N", "note": "Its cell has 28 Å², with an electrode strained by up to 3%. It has doubts on a distorted electrode.", "r²SCAN+rVV10": 0.032}, {"member": "GaN", "note": "Its cell has 61 Å², with an electrode strained by up to 4%.", "r²SCAN+rVV10": 0.028}, {"member": "Ga₀.₆₇Sc₀.₃₃N", "note": "Its cell has 28 Å², with an electrode strained by up to 2%. It has doubts on the k-mesh.", "r²SCAN+rVV10": 0.022}, {"member": "ZnO", "note": "Its cell has 27 Å², with an electrode strained by up to 4%. It has doubts on a distorted electrode, the k-mesh and carriers that may spill into the film in r²SCAN+rVV10.", "r²SCAN+rVV10": 0.032}, {"member": "Zn₀.₆₇Mg₀.₃₃O", "note": "Its cell has 27 Å², with an electrode strained by up to 4%. It has doubts on a distorted electrode and a band edge that may pin a lower method.", "r²SCAN+rVV10": 0.035}]}, {"quantity": "the field along the polarisation, in MV/cm", "methods_and_checks": ["Each is a shorted, periodic stack at 0 K, relaxed in r²SCAN+rVV10 in VASP from one domain, with interfaces that the learned potential PET-MAD proposed. The other methods are single points on that structure. The electrodes are strained onto the film, by amounts and in cells that can differ between members. An alloy is one ordered arrangement. A stack with an electrode of pure Fe, Co or Ni has collinear spin, and any other has no spin, even if it's magnetic. A barrier is the distance from the Fermi level to the film's band edge, extrapolated to its outermost cations along the straight line of the electrostatic potential at its middle's atoms, whose slope is the field. In a polar (001) fluorite that line is fitted with a tail from each face, which falls to 31% a plane, so its field is the one that the middle would have without the faces' distortions. A cubic electrode on a perovskite starts from one registry in both polarities, and otherwise each polarity has its own lowest interfaces. A change in their bonding can outweigh the imperfect screening, and reverse the sign. The barriers' changes on switching also miss our mark. Eight are a mean of 0.7 eV (130%) from measured ones, which is worse than guessing no change. SrRuO₃'s screening length on BaTiO₃ is 2.1 and 3.4 times two measured ones. An electrode twice as thick moved two stacks' changes by 0.05 eV (14 and 10%). Faces of nearly the same energy can have very different barriers, and the search can miss a lower one. Between HfO₂, Hf₀.₅Zr₀.₅O₂ and ZrO₂ on one electrode, beyond the usual shift between those films, 30% of the barriers differed by over 0.25 eV (14% of their mean), and the worst by 2.5 eV, which can reverse the change on switching. So such a difference may come from the face that was found, and not from the film or electrode."], "members": [{"member": "AlN", "note": "Its cell has 8 Å², with an electrode strained by up to 7%. It has doubts on the k-mesh.", "r²SCAN+rVV10": -6.35, "PBEsol": -6.01, "LDA": -6.1, "RPBE": -6.11, "TASK": -6.67}, {"member": "Al₀.₆₇Sc₀.₃₃N", "note": "Its cell has 28 Å², with an electrode strained by up to 3%. It has doubts on a distorted electrode.", "r²SCAN+rVV10": -4.18, "PBEsol": -3.58, "LDA": -3.69, "RPBE": -3.81, "TASK": -4.98}, {"member": "GaN", "note": "Its cell has 61 Å², with an electrode strained by up to 4%.", "r²SCAN+rVV10": -4.49, "PBEsol": -3.98, "LDA": -4.04, "RPBE": -4.15}, {"member": "Ga₀.₆₇Sc₀.₃₃N", "note": "Its cell has 28 Å², with an electrode strained by up to 2%. It has doubts on the k-mesh.", "r²SCAN+rVV10": -3.07, "PBEsol": -2.72, "LDA": -2.77, "RPBE": -2.88}, {"member": "ZnO", "note": "Its cell has 27 Å², with an electrode strained by up to 4%. It has doubts on a distorted electrode, the k-mesh and carriers that may spill into the film in r²SCAN+rVV10.", "r²SCAN+rVV10": -3.23, "PBEsol": -2.45, "LDA": -2.53, "RPBE": -2.7}, {"member": "Zn₀.₆₇Mg₀.₃₃O", "note": "Its cell has 27 Å², with an electrode strained by up to 4%. It has doubts on a distorted electrode and a band edge that may pin a lower method.", "r²SCAN+rVV10": -3.5, "PBEsol": -2.74, "LDA": -2.84, "RPBE": -2.97}], "agreement": {"margin": 0.3, "all methods": {"on_each_member's_sign": {"agree": 6, "disagree": 0}, "on_each_pair's_order": {"agree": 12, "disagree": 0, "too_close_to_tell": 3}}, "PBEsol against r²SCAN+rVV10": {"on_each_member's_sign": {"agree": 6, "disagree": 0}, "on_each_pair's_order": {"agree": 12, "disagree": 0, "too_close_to_tell": 3}, "mean_difference": 0.557, "mean_absolute_difference_as_percent_of_the_mean_size": 13.5, "mean_absolute_difference_in_changes_between_members_as_percent_of_their_mean_size": 16.9}, "LDA against r²SCAN+rVV10": {"on_each_member's_sign": {"agree": 6, "disagree": 0}, "on_each_pair's_order": {"agree": 12, "disagree": 0, "too_close_to_tell": 3}, "mean_difference": 0.475, "mean_absolute_difference_as_percent_of_the_mean_size": 11.5, "mean_absolute_difference_in_changes_between_members_as_percent_of_their_mean_size": 16.2}, "RPBE against r²SCAN+rVV10": {"on_each_member's_sign": {"agree": 6, "disagree": 0}, "on_each_pair's_order": {"agree": 12, "disagree": 0, "too_close_to_tell": 3}, "mean_difference": 0.367, "mean_absolute_difference_as_percent_of_the_mean_size": 8.9, "mean_absolute_difference_in_changes_between_members_as_percent_of_their_mean_size": 12.5}, "TASK against r²SCAN+rVV10": {"on_each_member's_sign": {"agree": 2, "disagree": 0}, "on_each_pair's_order": {"agree": 1, "disagree": 0}, "mean_difference": -0.56, "mean_absolute_difference_as_percent_of_the_mean_size": 10.6, "mean_absolute_difference_in_changes_between_members_as_percent_of_their_mean_size": 22.1}}}]}